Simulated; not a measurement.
{"formula": "BiSb3Se6", "space_group": "P2_1/m", "property": "point defect", "of": {"defect": "Se on Bi's site"}, "method": {"name": "DD-RSH-CAM supercell at one k-point, with the atoms held where r²SCAN+rVV10 left them after a search in PBEsol, and corrected for its size", "program": "VASP 6.6.1, with our DFT code for the band gap and the permittivities, and pydefect 0.10.1 for the correction"}, "notes": ["Charges from +1 to −1 were calculated, in a supercell of 60 atoms whose images lie 11.9 Å apart. There, at one mean-value k-point, away from Γ, VASP relaxed twelve defect structures with PBEsol, and then, with r²SCAN+rVV10, the best at each charge that the defect held. A relaxation stops, often at its first step in the second functional, once it is predicted to gain under 4 meV more in the first or 8 meV in the second, and that gain is counted. One that runs out of steps may have up to 50 meV left. The size correction (after Kumagai and Oba) uses a static permittivity of 31 to 135 by axis.", "Only the nearest neighbours are listed, so longer bonds may be left out.", "The remaining notes are on the crystal's structure and ground state.", "The ground state's band edges weren't searched for again with spin–orbit coupling, so its gap with that may be too wide. The ground state's two gaps alone don't show whether spin–orbit coupling has inverted the bands.", "Without spin–orbit coupling, the gap in r²SCAN+rVV10 of a compound of Pb, Bi or Po can be far wider than the real one, as it is in PbTe and Bi₂Te₃.", "With spin–orbit coupling a gap in r²SCAN+rVV10 is usually too narrow, unless the bands are inverted, so it needn't be nearer the real one than the gap without."], "caution": "Some of these results are doubtful; see the notes after them.", "values": {"host_band_gap_eV": 0.76, "stable_charges": [1, -1], "further_charges_may_be_stable": true, "transition_levels": [{"charges": "+1/-1", "above_valence_band_eV": 0.03, "below_conduction_band_eV": 0.73}]}, "structure": {"cell": {"a": 11.912, "b": 4.034, "c": 12.282, "beta": 105.68}, "sites": [["Bi", "2e", 0.1757, 0.25, 0.4963], ["Sb", "2e", 0.3521, 0.25, 0.9323], ["Sb", "2e", 0.5865, 0.25, 0.6448], ["Sb", "2e", 0.9426, 0.25, 0.1678], ["Se", "2e", 0.1313, 0.25, 0.9836], ["Se", "2e", 0.2521, 0.25, 0.2946], ["Se", "2e", 0.5859, 0.25, 0.9066], ["Se", "2e", 0.6128, 0.25, 0.4397], ["Se", "2e", 0.7589, 0.25, 0.2428], ["Se", "2e", 0.975, 0.25, 0.6204]], "relaxed_in": "r²SCAN+rVV10", "starting_structure": "a calculated one from the Alexandria database"}, "ground_state": {"method": "r²SCAN+rVV10", "program": "our DFT code", "energy_above_hull_meV_per_atom": 23, "magnetic_order": "none"}, "notes_on_the_results": {"notes": ["VASP then ran DD-RSH-CAM on two of the defect's structures and on the perfect cell, with the atoms held. Those are the states that were stable in r²SCAN or might become so, and the hybrid hasn't tested any other charge. The valence-band top is the perfect cell's highest level, moved by r²SCAN's step from its k-point to the true top, and the gap of 0.8 eV is DD-RSH-CAM's by our DFT code. These values leave out spin–orbit coupling, which narrows the ground state's gap by 0.24 eV. DD-RSH-CAM's share of exact exchange falls from 100% at short range to 6% at long range, which is the inverse of the crystal's electronic permittivity, and is half way between at 0.4 Å.", "As the Fermi level rises through the gap, the defect's charge goes from +1 to −1. (+1/−1) lies 0.03 eV above the valence-band top and 0.73 eV below the conduction-band bottom. It takes more than one electron at once, but there the charge 0 lies 0.03 eV higher by a hydrogen-like estimate, so near that a negative U isn't shown.", "Counting from the valence-band top, the study from r²SCAN+rVV10's energies, in HSE06's gap of 0.8 eV, has (+1/−1) at 0.02 eV. That puts (+1/−1) 0.80 eV below HSE06's conduction-band bottom.", "At a charge of +1, it has 5 Se at 2.38 to 3.26 Å, where Bi had 6 Se at 2.82 to 3.16 Å (of which 1 Se is now 3.51 Å away), and lies 0.7 Å off the site. At a charge of −1, it has 3 Se at 2.38 to 3.34 Å, where Bi had 6 Se at 2.82 to 3.16 Å (of which 3 Se are now 3.37 to 3.44 Å away), and lies 0.7 Å off the site.", "At a charge of +1, DD-RSH-CAM leaves a force of 0.7 eV/Å, net of any in the perfect cell, on an atom, so that state might gain up to some tenths of an eV by relaxing.", "The level (+1/−1) lies so near the valence-band top that the charge +1 may not be stable."], "on_the_method": {"known_error": "This sort of defect wasn't checked systematically, but donors' levels deeper than 0.1 eV were 0.4 eV from measured ones on average, and anion vacancies' 0.2 eV."}}, "run_times": {"this_property": ["Our DFT code, r²SCAN DFPT permittivity and Born charges with their ground state (20 atoms, 48 k-points, 144-point k-mesh for the density and further k-points of its own for the field's response): 22 s on one H100 GPU.", "Our DFT code, RPA@r²SCAN dielectric matrix at one q-point with its ground state (20 atoms, 2 k-points, 2,370 empty bands, 100 eV screening cutoff): 98 s on 16 vCPUs (AMD EPYC).", "Our DFT code, DD-RSH-CAM single point (20 atoms, 36 k-points): 37 min on 32 vCPUs (Intel Xeon).", "Our DFT code, DD-RSH-CAM's screened stand-in single point with band energies (20 atoms, 36 k-points, bands at 8 k-points): 5.1 h on 32 vCPUs (Intel Xeon).", "Our DFT code, r²SCAN single point, 2 runs (20 atoms): 9 s (18 k-points) and 41 s (72 k-points) on 4 vCPUs.", "Our DFT code, r²SCAN single point with band energies, 2 runs (20 atoms, 48 k-points): 61 s (bands at 26 k-points) and 90 s (bands at 101 k-points) on 4 vCPUs (Intel Xeon 6975P-C).", "Our DFT code, r²SCAN single point with band energies (20 atoms, 48 k-points, bands at 53 k-points): 3 s on one H100 GPU.", "Our DFT code, HSE06 single point with band energies (20 atoms, 36 k-points, bands at 7 k-points): 2.4 h on 32 vCPUs (Intel Xeon).", "Our DFT code, r²SCAN single point with band energies (20 atoms, 36 k-points, bands at 4 k-points): 65 s on 4 vCPUs (Intel Xeon).", "Our DFT code, r²SCAN DFPT Γ-point phonons, permittivity and Born charges with their ground state (20 atoms, 48 k-points, 144-point k-mesh for the density and further k-points of its own for the field's response): 6.9 min on 16 vCPUs (AMD EPYC).", "Our DFT code, r²SCAN DFPT Γ-point phonons with their ground state (20 atoms, 180 k-points): 5.4 min on 16 vCPUs (AMD EPYC).", "pydefect, finite-size charge corrections, 12 runs: 1 to 3 s each on 4 vCPUs, summing to 24 s.", "Its runs, timed or not, include those on the perfect crystal, and the semilocal search for the defect's structures."]}}